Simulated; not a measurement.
{"formula": "TiCu", "space_group": "P4/nmm", "property": "shifts of the vibrations at Γ with pressure", "method": {"name": "harmonic modes at Γ, from force constants by perturbation theory in r²SCAN, in cells with 2% less and more volume, with the shape and atoms relaxed", "program": "The DFT code, with our own scripts for the modes and their slopes", "known_error": "In our only test on a metal, Sb, the slope was nearly twice the measured one, while in 14 insulators without moments, half of 62 measured slopes, all under 10 cm⁻¹ per GPa, were met within 0.4."}, "notes": ["A Grüneisen parameter is −d ln ν/d ln V, and a slope is that times the frequency over the bulk modulus, both at zero pressure and 0 K.", "In our tests, two codes' Grüneisen parameters differed by up to 0.15 for lines above 170 cm⁻¹, and mostly by up to 0.4 for those from 90 to 150, and none under 90 was compared.", "The k-points can move a metal's low modes far: in our tests a denser mesh raised one by half in one metal, and made a large imaginary one real in another."], "caution": "Some of these results are doubtful; see the notes after them.", "structure": {"origin_choice": 2, "cell": {"a": 3.1, "c": 5.868}, "sites": [["Ti", "2c", 0.25, 0.25, 0.1459], ["Cu", "2c", 0.25, 0.25, 0.6092]], "relaxed_in": "r²SCAN", "starting_structure": "a measured one from the Crystallography Open Database"}, "values": {"highest_mode_slope_cm-1_per_GPa": 3.1, "highest_mode_gruneisen_parameter": 1.41, "least_gruneisen_parameter_of_modes_from_50_cm-1": 1.38, "modes": [{"frequency_cm-1": 181, "symmetry": "Eg", "allowed_in": "Raman", "gruneisen_parameter": 1.8, "slope_cm-1_per_GPa": 2.2, "kinetic_energy_and_motion": "Cu 89%"}, {"frequency_cm-1": 189, "symmetry": "A1g", "allowed_in": "Raman", "gruneisen_parameter": 1.91, "slope_cm-1_per_GPa": 2.5, "kinetic_energy_and_motion": "Cu 99%"}, {"frequency_cm-1": 193, "symmetry": "Eu", "allowed_in": "infrared", "gruneisen_parameter": 1.38, "slope_cm-1_per_GPa": 1.9, "kinetic_energy_and_motion": "Ti 57%, Cu 43%"}, {"frequency_cm-1": 223, "symmetry": "A2u", "allowed_in": "infrared", "gruneisen_parameter": 1.76, "slope_cm-1_per_GPa": 2.7, "kinetic_energy_and_motion": "Ti 57%, Cu 43%"}, {"frequency_cm-1": 266, "symmetry": "Eg", "allowed_in": "Raman", "gruneisen_parameter": 1.53, "slope_cm-1_per_GPa": 2.8, "kinetic_energy_and_motion": "Ti 89%"}, {"frequency_cm-1": 314, "symmetry": "A1g", "allowed_in": "Raman", "gruneisen_parameter": 1.41, "slope_cm-1_per_GPa": 3.1, "kinetic_energy_and_motion": "Ti 99%"}], "bulk_modulus_GPa": 144, "percent_change_of_axes_for_1_percent_of_volume": {"a": 0.35, "c": 0.31}}, "ground_state": {"method": "r²SCAN", "program": "dft", "energy_above_hull_meV_per_atom": 0, "magnetic_order": "none"}, "notes_on_the_results": {"notes": ["If it's really a metal, free electrons largely hide the infrared lines.", "A separate calculation of its harmonic spectrum, by frozen waves, found no imaginary mode at its own wavevectors.", "The remaining notes are on the crystal's structure and ground state.", "Learned potentials relaxed some other structures of this formula and put them higher, and DFT didn't calculate them, so one may still be lower."]}, "run_times": {"this_property": ["r²SCAN relaxation in a fixed cell, 7 runs (4 atoms, 3,600 k-points): from 6 s (2 steps) to 33 s (3 steps) on 16 vCPUs, summing to 99 s.", "r²SCAN DFPT Γ-point phonons with their ground state, 3 runs (4 atoms, 3,584 k-points): 3.5 to 3.7 min each on 16 vCPUs (Intel Xeon), summing to 11 min.", "Together these used 3.3 vCPU-hours."]}}